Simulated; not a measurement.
{"material": "amorphous Al₀.₇Ti₀.₃O₁.₆₅ on monolayer WS₂", "family": "amorphous insulators on monolayer channels", "design": {"channel": "WS2", "host": "Al", "guest": "Ti", "share": 0.3, "nitrogen": 0}, "what": "one periodic stack of amorphous Al₀.₇Ti₀.₃O₁.₆₅ and monolayer WS₂, with two interfaces", "formula": "Al34Ti15W12H8O85S24", "method": "A stack is periodic, with one perfect trigonal prismatic sheet of 12 formula units between the two faces of a film of the insulator. The film was melted and quenched alone by the learned potential PET-MAD, with every mass set to 25 u, and four hydrogens on each face, which extra anions balance (two H₂O in an oxide). Restraints kept it within 21 Å, the anions apart, and each hydrogen on an anion near its face. That potential, with D3's dispersion, laid the sheet on the film and set the stack's height. Then r²SCAN+rVV10 relaxed its atoms for up to about eight steps at Γ, and r²SCAN at one other k-point lined up the sheet and the film's middle by the potentials at their atoms. The insulator's edges are medians over 6 cells of the glass alone, which PET-MAD quenched and r²SCAN relaxed. They are from PBE0 with 1/ε∞ of exact exchange, in one snapshot of PET-MAD's zero-point and 300 K vibrations. The sheet is cut from the 2H crystal, as r²SCAN+rVV10 relaxes that. Its edges are the free sheet's in HSE06, each moved as spin–orbit coupling moves r²SCAN's. The code is our DFT code, but for the crystal, the spin–orbit shifts and the glass's ε∞, which are VASP's.", "check_against_measurements": {"summary": "This method failed its check, against 20 barriers for holes by photoemission on MoS₂ and WS₂ of one or more layers. A change of insulator was 1.31 eV off (root mean square), where 0.5 was allowed and predicting no change gives 1.28. The values were 1.0 eV off, and the worst, one each of TiO₂ and ZnO, 2.5 eV. Three changes of channel on silica were 0.95 eV off, against 0.57. Six conduction edges by internal photoemission were from 0.4 eV too low to 1.4 eV too high. These figures are from before hydrogen was tethered to the anions in the melt. The channel's gap, which the barrier for electrons subtracts, is unchecked, as are the density, the permittivity and the bonds.", "properties": {}}, "caveats": ["The barriers rest on the dipoles of the film's faces, which the potential and the assumed amount of hydrogen set, and the standard errors leave that out. The potential feels no long-range field, and nothing keeps a film unpolarised. So a stack's barriers are for the film's middle, between faces whose own can differ by 2 eV. An insulator that is grown on a sheet may meet it quite differently, and its screening of the sheet's gap isn't included.", "A stack has a gap if r²SCAN gives it over 0.3 eV at its one k-point. The others are averaged in, and the mean is unsound if they are the majority.", "By our own rule, a cell is partly crystallised if its cations' strongest Bragg peak is over half a perfect crystal's. Glassy ones have 0.15 to 0.4 of it, and some lie between.", "The hybrid's gaps of these glasses can miss those of real films by about 2 eV either way. Silica's is 9.9 eV against a measured 8.9 (Afanas'ev and Stesmans, 2000).", "The quick quench leaves defects in some films, such as molecules of water, or silicon with under four anions."], "against_photoemission": "This very pair wasn't compared. In the check's Al₂O₃ on monolayer WS₂, the barrier for holes is 0.32 eV above one group's measured value. This design may miss by another amount.", "this_stack": {"electron_barrier_ev": 1.388, "hole_barrier_ev": 2.581, "r2scan_gap_at_one_k_point_ev": 1.886}, "mean_of_all_stacks": {"electron_barrier_ev": 0.918, "hole_barrier_ev": 3.051, "percent_with_a_gap": 100.0}, "partly_crystallised": false, "strongest_bragg_peak_of_the_cations": 0.259, "closest_pair_across_without_hydrogen": {"atoms": "S–O", "angstrom": 3.07}, "hydrogens_on_no_anion": 0, "oxygens_with_two_or_more_hydrogens": 1, "quench_ps": 14.1, "structure_from_learned_potential": {"lattice_angstrom": [[10.97, 0.0, 0.0], [-5.485, 9.5, 0.0], [0.0, 0.0, 25.521]], "sites_fractional": [["W", 0.1622, 0.6604, 0.0509], ["S", 0.8294, 0.3284, 0.9903], ["S", 0.8301, 0.3278, 0.1124], ["W", 0.3296, 0.9949, 0.0509], ["S", 0.9953, 0.66, 0.9899], ["S", 0.9967, 0.6619, 0.1124], ["W", 0.1631, 0.1612, 0.0503], ["S", 0.8286, 0.8266, 0.9899], ["S", 0.8306, 0.8298, 0.1123], ["W", 0.3295, 0.4947, 0.0514], ["S", 0.9962, 0.1617, 0.9891], ["S", 0.9964, 0.1602, 0.1107], ["W", 0.4967, 0.8281, 0.0511], ["S", 0.1632, 0.4944, 0.9899], ["S", 0.1621, 0.4942, 0.1124], ["W", 0.4962, 0.3284, 0.0518], ["S", 0.1631, 0.9942, 0.9895], ["S", 0.1633, 0.9954, 0.1118], ["W", 0.6626, 0.6617, 0.052], ["S", 0.3308, 0.3288, 0.99], ["S", 0.3282, 0.3268, 0.1123], ["W", 0.8294, 0.9943, 0.0504], ["S", 0.4966, 0.6613, 0.9904], ["S", 0.4956, 0.6622, 0.1128], ["W", 0.663, 0.1613, 0.0514], ["S", 0.33, 0.8281, 0.9898], ["S", 0.3289, 0.828, 0.1114], ["W", 0.8298, 0.4951, 0.0516], ["S", 0.4971, 0.1626, 0.9903], ["S", 0.4959, 0.1607, 0.1125], ["W", 0.9962, 0.8274, 0.0509], ["S", 0.6628, 0.4957, 0.9913], ["S", 0.663, 0.4946, 0.1131], ["W", 0.9967, 0.328, 0.0508], ["S", 0.6626, 0.9952, 0.9898], ["S", 0.6638, 0.9952, 0.1121], ["Al", 0.2874, 0.005, 0.7584], ["O", 0.1851, 0.1641, 0.6484], ["O", 0.2275, 0.2066, 0.2733], ["Ti", 0.6901, 0.4938, 0.4147], ["O", 0.1419, 0.4304, 0.2769], ["Ti", 0.3004, 0.9959, 0.5098], ["O", 0.0795, 0.4987, 0.3698], ["Al", 0.9008, 0.6235, 0.3219], ["O", 0.9678, 0.9006, 0.6381], ["Al", 0.5068, 0.3605, 0.7286], ["Al", 0.0394, 0.8168, 0.6785], ["O", 0.9748, 0.2054, 0.2197], ["O", 0.5177, 0.2207, 0.3113], ["O", 0.1734, 0.4075, 0.6941], ["O", 0.9494, 0.3189, 0.7623], ["Ti", 0.0845, 0.2498, 0.2797], ["O", 0.3148, 0.7247, 0.2988], ["O", 0.1754, 0.4069, 0.8105], ["Ti", 0.5797, 0.1699, 0.4688], ["Al", 0.0672, 0.6357, 0.4046], ["O", 0.4135, 0.9424, 0.7639], ["O", 0.043, 0.2307, 0.3573], ["O", 0.3555, 0.3766, 0.7328], ["Al", 0.5761, 0.085, 0.5796], ["O", 0.4351, 0.6569, 0.7559], ["O", 0.4996, 0.8199, 0.4466], ["O", 0.6118, 0.0238, 0.5179], ["O", 0.9552, 0.0839, 0.8295], ["Al", 0.5431, 0.4814, 0.6208], ["Al", 0.0178, 0.0561, 0.6732], ["O", 0.5193, 0.9691, 0.3352], ["O", 0.6847, 0.2625, 0.5976], ["O", 0.909, 0.5088, 0.5644], ["Al", 0.7462, 0.9679, 0.541], ["Ti", 0.3326, 0.162, 0.3171], ["O", 0.6819, 0.8687, 0.374], ["Ti", 0.6243, 0.1689, 0.3549], ["O", 0.7326, 0.3638, 0.4975], ["O", 0.7026, 0.4099, 0.8858], ["O", 0.1385, 0.2222, 0.4615], ["O", 0.9228, 0.4156, 0.6634], ["O", 0.9144, 0.7634, 0.8514], ["Al", 0.4983, 0.7475, 0.6492], ["Al", 0.0059, 0.2581, 0.8201], ["O", 0.927, 0.2886, 0.4507], ["O", 0.188, 0.5882, 0.5944], ["O", 0.2187, 0.9632, 0.6949], ["O", 0.9251, 0.6998, 0.7232], ["Al", 0.6773, 0.9519, 0.4339], ["Al", 0.4556, 0.785, 0.5163], ["O", 0.0982, 0.7293, 0.6367], ["O", 0.9082, 0.0277, 0.2904], ["Al", 0.6157, 0.7015, 0.734], ["O", 0.9544, 0.3662, 0.8573], ["O", 0.2166, 0.0521, 0.3755], ["Al", 0.7195, 0.4287, 0.5635], ["O", 0.8271, 0.0165, 0.475], ["O", 0.1566, 0.9502, 0.807], ["O", 0.342, 0.4351, 0.6053], ["O", 0.4465, 0.2995, 0.6578], ["O", 0.2684, 0.777, 0.3969], ["O", 0.3971, 0.6019, 0.3731], ["O", 0.8066, 0.2603, 0.3394], ["Ti", 0.4254, 0.7747, 0.3749], ["O", 0.313, 0.8366, 0.531], ["O", 0.2861, 0.9696, 0.303], ["O", 0.7873, 0.6856, 0.4438], ["O", 0.3235, 0.3047, 0.3703], ["O", 0.1838, 0.6355, 0.7698], ["O", 0.2157, 0.9831, 0.5855], ["O", 0.4694, 0.959, 0.2203], ["O", 0.4309, 0.0139, 0.6273], ["O", 0.9634, 0.9669, 0.3986], ["Ti", 0.0286, 0.9516, 0.5632], ["Al", 0.397, 0.9044, 0.2812], ["O", 0.4713, 0.1447, 0.5356], ["O", 0.8836, 0.5137, 0.8019], ["O", 0.9186, 0.1415, 0.6759], ["O", 0.0524, 0.5752, 0.4699], ["Al", 0.7302, 0.3367, 0.6608], ["O", 0.6376, 0.8628, 0.6937], ["Ti", 0.2942, 0.8133, 0.6087], ["Al", 0.9868, 0.1898, 0.496], ["Al", 0.4478, 0.4801, 0.3872], ["O", 0.6087, 0.5077, 0.3583], ["Al", 0.5492, 0.5968, 0.5082], ["O", 0.4533, 0.7897, 0.5893], ["O", 0.3783, 0.5887, 0.5162], ["Al", 0.793, 0.36, 0.8449], ["O", 0.5227, 0.4969, 0.4508], ["Al", 0.7329, 0.034, 0.6691], ["O", 0.6317, 0.7835, 0.5259], ["O", 0.6814, 0.1501, 0.6956], ["Al", 0.3132, 0.0936, 0.6402], ["O", 0.0201, 0.0048, 0.7366], ["Al", 0.0236, 0.5535, 0.6168], ["Ti", 0.9338, 0.9272, 0.7961], ["O", 0.6764, 0.1955, 0.8144], ["Ti", 0.9434, 0.4252, 0.5026], ["Ti", 0.5829, 0.1419, 0.7565], ["Al", 0.1376, 0.579, 0.3057], ["Ti", 0.9486, 0.8395, 0.4568], ["Al", 0.1989, 0.8827, 0.3658], ["O", 0.1307, 0.9949, 0.4965], ["O", 0.6576, 0.0981, 0.4202], ["Ti", 0.1455, 0.1698, 0.3982], ["O", 0.6029, 0.286, 0.4097], ["Al", 0.2424, 0.4828, 0.561], ["O", 0.6777, 0.3573, 0.7273], ["O", 0.5502, 0.6198, 0.6625], ["Al", 0.2829, 0.4783, 0.7558], ["Ti", 0.8398, 0.8896, 0.3435], ["Al", 0.3477, 0.7591, 0.7447], ["O", 0.7083, 0.4798, 0.6345], ["O", 0.8655, 0.5399, 0.3845], ["O", 0.9468, 0.067, 0.556], ["O", 0.3522, 0.7569, 0.676], ["O", 0.0833, 0.7184, 0.3327], ["O", 0.6297, 0.5444, 0.7507], ["O", 0.063, 0.3557, 0.5363], ["O", 0.9457, 0.5256, 0.2759], ["O", 0.3942, 0.0441, 0.4484], ["Al", 0.794, 0.5465, 0.7489], ["Al", 0.9896, 0.3205, 0.6968], ["Al", 0.9559, 0.3211, 0.3815], ["O", 0.9089, 0.7977, 0.5321], ["O", 0.7558, 0.819, 0.7776], ["O", 0.068, 0.7992, 0.4229], ["O", 0.6991, 0.0187, 0.6031], ["Al", 0.2839, 0.3425, 0.6656], ["O", 0.5978, 0.5021, 0.5535], ["O", 0.8401, 0.7417, 0.3143], ["O", 0.4322, 0.1826, 0.7578], ["Al", 0.0424, 0.4899, 0.7983], ["H", 0.9906, 0.2855, 0.1991], ["H", 0.4371, 0.8907, 0.1927], ["H", 0.8677, 0.0063, 0.2557], ["H", 0.8858, 0.4253, 0.2717], ["H", 0.9222, 0.6855, 0.8358], ["H", 0.624, 0.3431, 0.9059], ["H", 0.1716, 0.9198, 0.8405], ["H", 0.8264, 0.7159, 0.8705]]}, "structure_after_r2scan": {"lattice_angstrom": [[10.97, 0.0, 0.0], [-5.485, 9.5, 0.0], [0.0, 0.0, 25.521]], "sites_fractional": [["W", 0.0867, 0.6369, 0.04], ["S", 0.753, 0.303, 0.9787], ["S", 0.7532, 0.3031, 0.1014], ["W", 0.253, 0.9701, 0.0399], ["S", 0.9195, 0.6359, 0.9784], ["S", 0.9199, 0.6371, 0.1014], ["W", 0.0862, 0.1367, 0.0395], ["S", 0.7525, 0.8022, 0.978], ["S", 0.754, 0.8047, 0.1011], ["W", 0.2534, 0.4702, 0.0403], ["S", 0.9204, 0.1377, 0.9775], ["S", 0.9189, 0.1358, 0.1004], ["W", 0.4193, 0.8033, 0.0398], ["S", 0.0877, 0.4707, 0.9787], ["S", 0.0862, 0.4698, 0.1016], ["W", 0.4193, 0.3032, 0.0406], ["S", 0.0865, 0.97, 0.978], ["S", 0.0862, 0.9703, 0.1012], ["W", 0.5863, 0.6371, 0.0404], ["S", 0.2538, 0.3041, 0.9786], ["S", 0.2518, 0.3025, 0.1017], ["W", 0.7535, 0.9703, 0.039], ["S", 0.4197, 0.6364, 0.9786], ["S", 0.4198, 0.6374, 0.1018], ["W", 0.5861, 0.1367, 0.04], ["S", 0.2528, 0.8033, 0.9782], ["S", 0.2531, 0.8038, 0.1015], ["W", 0.7527, 0.47, 0.0401], ["S", 0.4199, 0.1376, 0.9785], ["S", 0.4195, 0.136, 0.1017], ["W", 0.9199, 0.8034, 0.0396], ["S", 0.5848, 0.4701, 0.9795], ["S", 0.5865, 0.4703, 0.102], ["W", 0.9201, 0.3034, 0.0396], ["S", 0.5857, 0.9701, 0.9781], ["S", 0.5874, 0.97, 0.1007], ["Al", 0.3068, 0.0119, 0.7619], ["O", 0.2054, 0.1717, 0.6535], ["O", 0.2511, 0.2153, 0.2777], ["Ti", 0.708, 0.4955, 0.4194], ["O", 0.1482, 0.4288, 0.279], ["Ti", 0.3177, 0.0015, 0.5136], ["O", 0.0965, 0.5022, 0.3726], ["Al", 0.9146, 0.6266, 0.3261], ["O", 0.9882, 0.9093, 0.6414], ["Al", 0.5265, 0.3675, 0.7324], ["Al", 0.0585, 0.8235, 0.6809], ["O", 0.0215, 0.2013, 0.2141], ["O", 0.5368, 0.2233, 0.3148], ["O", 0.194, 0.4154, 0.6981], ["O", 0.9686, 0.322, 0.7655], ["Ti", 0.1034, 0.2508, 0.2798], ["O", 0.3275, 0.7255, 0.302], ["O", 0.1931, 0.4158, 0.8143], ["Ti", 0.5962, 0.1737, 0.472], ["Al", 0.084, 0.6389, 0.4076], ["O", 0.4341, 0.9501, 0.7671], ["O", 0.0596, 0.2314, 0.3597], ["O", 0.375, 0.383, 0.7371], ["Al", 0.5937, 0.0914, 0.583], ["O", 0.4547, 0.6632, 0.7598], ["O", 0.5156, 0.8248, 0.4492], ["O", 0.6278, 0.029, 0.5213], ["O", 0.9725, 0.0905, 0.8345], ["Al", 0.564, 0.4884, 0.6242], ["Al", 0.037, 0.0635, 0.6771], ["O", 0.5331, 0.9683, 0.3379], ["O", 0.7037, 0.2685, 0.6006], ["O", 0.9288, 0.5149, 0.5672], ["Al", 0.7639, 0.9744, 0.5441], ["Ti", 0.3524, 0.1667, 0.3212], ["O", 0.7049, 0.8775, 0.3768], ["Ti", 0.6416, 0.1696, 0.3578], ["O", 0.7506, 0.3709, 0.5003], ["O", 0.7289, 0.451, 0.8783], ["O", 0.156, 0.228, 0.4644], ["O", 0.9429, 0.4218, 0.6665], ["O", 0.9331, 0.7657, 0.8519], ["Al", 0.5197, 0.754, 0.653], ["Al", 0.0226, 0.265, 0.8245], ["O", 0.9448, 0.2952, 0.4531], ["O", 0.2076, 0.5936, 0.598], ["O", 0.2368, 0.9693, 0.6985], ["O", 0.9419, 0.709, 0.7254], ["Al", 0.694, 0.9551, 0.4367], ["Al", 0.4736, 0.7908, 0.5193], ["O", 0.1182, 0.7361, 0.6392], ["O", 0.9312, 0.0349, 0.2911], ["Al", 0.6358, 0.7083, 0.7382], ["O", 0.9698, 0.3742, 0.8602], ["O", 0.2358, 0.0565, 0.3791], ["Al", 0.7391, 0.4353, 0.5666], ["O", 0.8435, 0.0242, 0.478], ["O", 0.1767, 0.9595, 0.8106], ["O", 0.3595, 0.4397, 0.6082], ["O", 0.4667, 0.3092, 0.6613], ["O", 0.2838, 0.7802, 0.4002], ["O", 0.4184, 0.6073, 0.3756], ["O", 0.8239, 0.2617, 0.3421], ["Ti", 0.4393, 0.7776, 0.3774], ["O", 0.3322, 0.8433, 0.5354], ["O", 0.302, 0.9725, 0.3061], ["O", 0.8051, 0.6874, 0.4487], ["O", 0.3438, 0.3091, 0.3745], ["O", 0.2038, 0.6447, 0.773], ["O", 0.2346, 0.9954, 0.5884], ["O", 0.4683, 0.9551, 0.2211], ["O", 0.4479, 0.0193, 0.6303], ["O", 0.9822, 0.9717, 0.4026], ["Ti", 0.0477, 0.9606, 0.5661], ["Al", 0.4094, 0.9048, 0.2836], ["O", 0.4894, 0.1519, 0.5384], ["O", 0.9085, 0.5216, 0.8012], ["O", 0.9381, 0.1491, 0.6781], ["O", 0.0737, 0.5821, 0.4734], ["Al", 0.7498, 0.3421, 0.664], ["O", 0.6587, 0.87, 0.697], ["Ti", 0.3146, 0.8161, 0.613], ["Al", 0.004, 0.1959, 0.4985], ["Al", 0.4678, 0.4849, 0.3904], ["O", 0.6292, 0.5115, 0.3624], ["Al", 0.5673, 0.6025, 0.5114], ["O", 0.4724, 0.7932, 0.5928], ["O", 0.3962, 0.5945, 0.5192], ["Al", 0.8124, 0.3752, 0.8463], ["O", 0.5405, 0.5014, 0.4542], ["Al", 0.7523, 0.0413, 0.6722], ["O", 0.65, 0.7899, 0.5282], ["O", 0.7009, 0.1577, 0.6989], ["Al", 0.3307, 0.0998, 0.644], ["O", 0.0363, 0.0127, 0.7408], ["Al", 0.043, 0.5593, 0.6198], ["Ti", 0.9514, 0.935, 0.8005], ["O", 0.6921, 0.2074, 0.8189], ["Ti", 0.9621, 0.4314, 0.5053], ["Ti", 0.6022, 0.1485, 0.7602], ["Al", 0.1496, 0.5805, 0.308], ["Ti", 0.9666, 0.8434, 0.4603], ["Al", 0.2142, 0.886, 0.3684], ["O", 0.148, 0.0, 0.4992], ["O", 0.6734, 0.1006, 0.4232], ["Ti", 0.1639, 0.1751, 0.401], ["O", 0.6197, 0.2879, 0.4128], ["Al", 0.2609, 0.4877, 0.5641], ["O", 0.6969, 0.3646, 0.73], ["O", 0.5695, 0.6255, 0.6662], ["Al", 0.3028, 0.4845, 0.7598], ["Ti", 0.8627, 0.8996, 0.3465], ["Al", 0.3681, 0.7663, 0.7486], ["O", 0.7288, 0.4862, 0.6373], ["O", 0.8833, 0.5435, 0.3889], ["O", 0.9647, 0.0748, 0.5588], ["O", 0.3738, 0.7644, 0.6797], ["O", 0.0978, 0.7212, 0.336], ["O", 0.6496, 0.5517, 0.7543], ["O", 0.0813, 0.362, 0.539], ["O", 0.9582, 0.5295, 0.2795], ["O", 0.4109, 0.0464, 0.4519], ["Al", 0.8138, 0.5542, 0.751], ["Al", 0.0099, 0.3268, 0.7001], ["Al", 0.9745, 0.3239, 0.3837], ["O", 0.9278, 0.804, 0.5361], ["O", 0.7729, 0.8272, 0.7822], ["O", 0.084, 0.8024, 0.4258], ["O", 0.7166, 0.0243, 0.6063], ["Al", 0.3052, 0.3507, 0.6695], ["O", 0.617, 0.5088, 0.5568], ["O", 0.8586, 0.7489, 0.3186], ["O", 0.4519, 0.1891, 0.7604], ["Al", 0.0641, 0.4969, 0.801], ["H", 0.0404, 0.2802, 0.1921], ["H", 0.5304, 0.9309, 0.2036], ["H", 0.9062, 0.0027, 0.2554], ["H", 0.8984, 0.4303, 0.2727], ["H", 0.9527, 0.696, 0.8357], ["H", 0.6392, 0.3957, 0.8949], ["H", 0.1923, 0.9338, 0.8449], ["H", 0.8434, 0.7074, 0.8695]]}, "definitions": "The barrier for holes is the channel's valence edge less the insulator's, and that for electrons is the insulator's conduction edge less the channel's. By our own rule, the glass's valence edge passes over one filled level for every 20 anions, which in oxides usually puts it 0.2 to 0.7 eV under the highest, and with nitrogen can put it further. Its conduction edge passes over up to as many empty levels that are spread over fewer than ten atoms.", "run_times": ["r²SCAN and HSE06 on the channel in our DFT code, 2 runs (3 to 12 atoms): 22 to 28 s each on 16 vCPUs (AMD EPYC, Intel Xeon).", "melt, quench and vibrations of the glass with PET-MAD, 6 runs (114 atoms): 2,612 to 3,048 s each on 4 vCPUs (AMD EPYC).", "r²SCAN relaxation of the glass in our DFT code, 6 runs (114 atoms): 104 to 600 s each on 16 vCPUs (AMD EPYC, Intel Xeon).", "levels of the glass in our DFT code, once with HSE06 and twice with dielectric-dependent PBE0, 6 runs (114 atoms): 201 to 953 s each on 16 vCPUs (AMD EPYC).", "melt and quench of the film with PET-MAD, 16 runs (142 atoms): 2,264 to 2,552 s each on 4 vCPUs (AMD EPYC).", "relaxation of the sheet on the film with PET-MAD and D3, 16 runs (178 atoms): 269 to 775 s each on 4 vCPUs (AMD EPYC, Intel Xeon).", "r²SCAN+rVV10 relaxation of the stack in our DFT code, 16 runs (178 atoms): 60 to 148 s each on 16 vCPUs (AMD EPYC, Intel Xeon)."]}